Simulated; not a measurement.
{"formula": "BaFeF4", "space_group": "Cmc2_1", "property": "relaxed structure and ground state", "method": {"name": "r²SCANh", "program": "dft", "in_general": "The crystal is relaxed with density functional theory in a plane-wave PAW code, using r²SCANh, a hybrid of r²SCAN with a tenth of exact exchange, with spin. DFT starts from a learned potential's guess (PET-MAD or PET-OMat) where that lies near the starting structure, and from the starting structure too where the guess goes far. A few collinear magnetic orders are tried wherever a moment survives, and the relaxation keeps the starting symmetry unless such an order lowers it. All this is at 0 K, for perfectly ordered crystals, without zero-point energy, spin–orbit coupling, a Hubbard U or long-range dispersion forces. Here r²SCAN relaxes each crystal first and searches its magnetic orders. r²SCANh then relaxes it again on a coarser k-mesh, and its energy is corrected to the usual mesh by the change that r²SCAN shows between the two. That leaves an error of about 2 meV per atom in an insulator, and up to 20 in a metal. Where both functionals give a crystal no moments and a gap of over 0.15 eV, and r²SCAN shows that the coarser mesh displaces its structure, that is corrected in the same way."}, "values": {"volume_Å3_per_atom": 15.08, "density_g_per_cm3": 4.94, "formation_energy_eV_per_atom": -3.418, "band_gap_eV": 3.09, "least_direct_gap_eV": 3.09, "magnetic_order": "antiferromagnetic", "net_spin_moment_μB_per_formula_unit": 0.0, "largest_atomic_spin_moment_μB": 3.4}, "structure": {"cell": {"a": 4.28, "b": 14.831, "c": 5.701}, "sites": [["Ba", "4a", 0, 0.1502, 0], ["Fe", "4a", 0, 0.4122, 0.0344], ["F", "4a", 0, 0.083, 0.5376], ["F", "4a", 0, 0.3026, 0.2376], ["F", "4a", 0, 0.3247, 0.762], ["F", "4a", 0, 0.4691, 0.3829]], "relaxed_in": "r²SCANh", "starting_structure": "a measured one from the Crystallography Open Database", "before_relaxation": {"space_group": "Cmc2_1", "cell": {"a": 4.24, "b": 14.873, "c": 5.834}, "sites": [["Ba", "4a", 0, 0.1508, 0], ["Fe", "4a", 0, 0.4135, 0.0412], ["F", "4a", 0, 0.0799, 0.5474], ["F", "4a", 0, 0.3011, 0.239], ["F", "4a", 0, 0.331, 0.7636], ["F", "4a", 0, 0.4689, 0.3755]]}}, "measured": ["Measured at an unlisted temperature: a = 4.240 Å, b = 14.873 Å and c = 5.834 Å (Averdunk and Hoppe, Zeitschrift für anorganische und allgemeine Chemie 559, 111, 1988; COD 1539611). The relaxed volume is 1.6% smaller. In the measured cell, the relaxed fractional coordinates put every atom within 0.10 Å of its measured place."], "notes_on_the_results": {"notes": ["Relaxed BaFeF₄: space group Cmc2_1, 12 atoms in the primitive cell, 15.08 Å³ per atom, 4.94 g/cm³", "Neighbours: Ba has 11 F at 2.63 to 3.47 Å [2 more F at 4.07 Å]. Fe has 6 F at 1.96 to 2.16 Å [FeF₆ octahedron, uneven bonds, angles 78 to 104°]. F1 has 2 Fe at 2.14 Å (176° apart) and 3 Ba (1 at 2.82, 1 at 3.22 and 1 at 3.47 Å). F2 has 1 Fe at 2.00 Å and 3 Ba (1 at 2.63 and 2 at 2.70 Å). F3 has 1 Fe at 2.02 Å and 3 Ba (2 at 2.64 and 1 at 2.92 Å). F4 has 2 Fe at 1.96 and 2.16 Å (139° apart) and 2 Ba at 2.86 Å. The shortest Ba–Fe distance is 3.53 Å and Fe–Fe 3.86 Å.", "Formation energy: −3.418 eV per atom, from bcc Ba (space group Im-3m), ferromagnetic bcc Fe (space group Im-3m) and F₂ molecules.", "Magnetism: antiferromagnetic, with no net moment. Spins are opposed in all of the Fe–Fe pairs at 3.86 Å and in all at 4.28 Å. The spins form alternating (112) layers, 2.3 Å apart. The pairs that F bridges at over 140° are Fe–F–Fe at 4.28 Å (176°), all opposed. The moments within atomic spheres, whose radii are about 0.4 of each atom's shortest bond and so grow with it, are Fe ±3.40, F2 ±0.04, F3 ±0.04 μB. r²SCAN searched the magnetic orders from nine collinear starts, and its best with opposed spins was then relaxed in r²SCANh, as were parallel spins. In r²SCANh it lies 24 meV per Fe below them. In r²SCAN itself, the best order with opposed spins lies 31 meV per Fe below parallel spins.", "r²SCAN had relaxed the crystal to 15.12 Å³ per atom.", "Band gap (r²SCANh): 3.09 eV, direct. That is in the zone of the magnetic cell, which is twice as large as the crystal's primitive cell and folds its bands. On this structure r²SCAN's gap is 1.37 eV, and direct."]}, "run_times": {"this_calculation": ["r²SCAN single point, 15 runs: from 5 s (12 atoms, 36 k-points, light settings) to 39 s (12 atoms, 216 k-points, spin-polarised) on 4 vCPUs (AMD EPYC), summing to 5.6 min.", "r²SCAN single point, 3 runs (24 atoms, spin-polarised): from 11 s (18 k-points, light settings) to 32 s (120 k-points) on 16 vCPUs, summing to 64 s.", "r²SCAN relaxation (12 atoms, 135 k-points, spin-polarised, 8 steps): 80 s on 16 vCPUs (Intel Xeon).", "r²SCANh single point, 2 runs (spin-polarised): 64 s (12 atoms, 48 k-points) and 76 s (24 atoms, 24 k-points) on 16 vCPUs (AMD EPYC).", "PBEsol+U single point, 4 runs (spin-polarised): from 7 s (24 atoms, 8 k-points) to 10 s (12 atoms, 36 k-points) on 4 vCPUs (AMD EPYC), summing to 35 s.", "PBEsol+U search for the lowest filling of the orbitals, 2 runs (spin-polarised, light settings): 25 s (24 atoms, 8 k-points) and 35 s (12 atoms, 36 k-points) on 4 vCPUs (AMD EPYC).", "r²SCANh single point, 2 runs (spin-polarised): 1.7 min (12 atoms, 48 k-points) and 5.0 min (24 atoms, 24 k-points) on 16 vCPUs (AMD EPYC).", "r²SCANh relaxation, 2 runs (spin-polarised): 87 s (12 atoms, 48 k-points, 5 steps) and 2.3 min (24 atoms, 24 k-points, 6 steps) on 16 vCPUs (AMD EPYC).", "r²SCAN single point with band energies, 2 runs (24 atoms, 120 k-points, spin-polarised): 33 s (bands at 24 k-points) and 46 s (bands at 86 k-points) on 16 vCPUs (AMD EPYC).", "r²SCANh single point with band energies (24 atoms, 24 k-points, bands at 2 k-points, spin-polarised): 82 s on 16 vCPUs (AMD EPYC).", "Together these used 5.2 vCPU-hours."]}}